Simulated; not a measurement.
{"conductor": "Ir (fcc)", "boundary": "Σ5 (001) twist boundary", "disorientation_deg": 36.9, "guest": "Cu", "series": ["The resistance that guests add to the Σ5 (001) twist boundary of Ir (fcc)", "The resistance that Cu adds to conductors' grain boundaries"], "method": "Landauer transmission at zero bias between two semi-infinite perfect crystals, from plane-wave PAW DFT in our DFT code, in r²SCAN, PBEsol, LAK (the meta-GGA of Lebeda, Aschebrock and Kümmel) and PBEsol+SOC (with spin–orbit coupling), all on one structure. The junction's potential comes from a slab of 140 atoms, with about 15 Å or more of each crystal, k-points that span 38 Å or more, a Gaussian smearing of 0.1 eV and no search for lower electronic states. Each crystal's potential comes from a bulk run of its own. The plane waves fade out smoothly around 570 eV in r²SCAN, 360 eV in PBEsol, 570 eV in LAK and 360 eV in PBEsol+SOC. The conductance per area, G, is averaged over the electrons' energies at 300 K, with the atoms at rest, and is summed over 722 inequivalent k-points in r²SCAN, which the program refined. With G₁ and G₂ the perfect crystals' ballistic conductances, the specific resistance is 1/G − (1/G₁ + 1/G₂)/2, a formula that takes the arriving electrons' directions to be randomised. 1 fΩ m² is 10⁻¹⁵ Ω m². Those sizes and methods are of the cell with 2.71 guests per nm². The clean boundary has the same cutoffs, in its own repeat.", "structure_found_by": "The clean boundary is flat, ordered and at 0 K. 1,067 trials on interatomic potentials, ranked by the learned potential PET-MAD, proposed its forms. r²SCAN relaxed the best in a periodic bicrystal, whose boundaries are about 14 Å apart, and this is the lowest that ended soundly, or the simplest that ties with it. It was then set between two perfect crystals at r²SCAN's lattice, which were held at the offset of that bicrystal's grains, and r²SCAN relaxed the 23 Å between them again, in a slab with about 7 Å or more of each. At 1.35 guests per nm², a learned potential proposed the guest's sites, r²SCAN relaxed 12 of them, and the lowest sound one was taken. Each denser cell starts from that site in a smaller repeat, with no new search, so it needn't be the lowest form at its coverage, and whether it would form wasn't calculated. Every cell was relaxed as a bicrystal with guests at one of its two boundaries, whose grains could part and slide, and then between perfect crystals as the clean one was. The guests are an ordered array, and not a random one. The dilute guest had no moment over 0.1 μB, so no cell has spin.", "tests": "On 15 ordered grain boundaries in 11 conductors, 25 Å of each crystal in the slab changed the resistance by at most 0.5%. Relaxing a region about 10 Å thicker around each of those boundaries changed its resistance by at most 2%. As a second code, SIESTA with TBtrans repeated 200 of our smaller ordered boundaries in PBEsol, on the same structures and by the same formula. Of those, 95 had a guest, and 183 were drawn at random. It gave no result on 2 more. Our DFT code's whole resistance differed from SIESTA's by a median 1.3%, and by at most 20%. In seven null tests, in which the guest was the host's own atom in a shaken supercell, the resistance came within 1.5% of the clean boundary's, and our margin for a real change is twice that. Without the refined run, what the guests add in the main method moved by a median 0.2% of the clean boundary's resistance, and by at most 3%, in 51 cells of 19 cases. A null test at copper's coherent twin was then 3.6% off, so without that run the margin is 7% at a boundary that reflects under a tenth.", "lab_check": "We found no usable measurement of what a known amount of an impurity adds to a boundary's resistance. On elemental metals' clean boundaries this method missed its lab check, as in earlier studies, since real polycrystals resisted up to several times as much.", "the_dilute_site": {"about": "In r²SCAN, PBEsol and RPBE, on r²SCAN's structures, scaled to each method's lattice, at a fixed length and at 0 K. A negative energy favours the boundary over the guest's lowest site in the bulk. In 20 tests, twice the area moved such an energy by about 0.04 eV on average (3 to 6% of the mean size), and by 0.2 eV at most. The lab check above isn't of these energies.", "sort": "in place of Ir", "distance_from_the_boundary's_plane_A": 0.83, "segregation_energy_eV": {"r²SCAN": -0.27, "PBEsol": -0.26, "RPBE": -0.3}}, "by_coverage": [{"guests_per_nm2": 1.35, "guests'_spacing_along_their_rows_and_between_those_A": [8.6, 8.6], "doubts": ["Some of these results are doubtful; see the notes after them."], "results": {"r²SCAN": {"specific_resistance_fOhm_m2": 0.666, "conductance_per_fOhm_m2": 0.8626, "perfect_crystal's_ballistic_conductance_per_fOhm_m2": 2.03, "percent_of_channels_reflected": 57.4, "percent_that_must_reflect_for_want_of_a_channel_at_the_same_wavevector_of_this_cell": 3.0, "program's_estimate_of_the_k_sum's_error_in_the_conductance_percent": 0.7}, "PBEsol": {"specific_resistance_fOhm_m2": 0.66, "conductance_per_fOhm_m2": 0.8699, "perfect_crystal's_ballistic_conductance_per_fOhm_m2": 2.04, "percent_of_channels_reflected": 57.4, "percent_that_must_reflect_for_want_of_a_channel_at_the_same_wavevector_of_this_cell": 3.0, "program's_estimate_of_the_k_sum's_error_in_the_conductance_percent": 0.8}, "LAK": {"specific_resistance_fOhm_m2": 0.692, "conductance_per_fOhm_m2": 0.8374, "perfect_crystal's_ballistic_conductance_per_fOhm_m2": 1.99, "percent_of_channels_reflected": 58.0, "percent_that_must_reflect_for_want_of_a_channel_at_the_same_wavevector_of_this_cell": 3.0, "program's_estimate_of_the_k_sum's_error_in_the_conductance_percent": 0.8}, "PBEsol+SOC": {"specific_resistance_fOhm_m2": 0.666, "conductance_per_fOhm_m2": 0.8433, "perfect_crystal's_ballistic_conductance_per_fOhm_m2": 1.92, "percent_of_channels_reflected": 56.1, "percent_that_must_reflect_for_want_of_a_channel_at_the_same_wavevector_of_this_cell": 4.0, "program's_estimate_of_the_k_sum's_error_in_the_conductance_percent": 0.5}}, "clean_boundary's_specific_resistance_fOhm_m2": {"r²SCAN": 0.604, "PBEsol": 0.601, "LAK": 0.623, "PBEsol+SOC": 0.612}, "added_resistance_fOhm_m2": {"r²SCAN": 0.062, "PBEsol": 0.059, "LAK": 0.069, "PBEsol+SOC": 0.054}, "added_as_percent_of_the_clean": {"r²SCAN": 10, "PBEsol": 10, "LAK": 11, "PBEsol+SOC": 9}, "agreement": "All 4 methods with a value have it raise the resistance, by 9% to 11%.", "in_r²SCAN": {"guest's_neighbours_within_1.25_times_its_shortest_bonds_A": {"Ir": [2.76, 2.76, 2.76, 2.76, 2.76, 2.76, 2.76, 2.76, 2.88, 2.88, 2.88, 2.88]}, "widening_over_the_clean_boundary_A": -0.01, "grains'_slide_from_the_start_A": 0.01, "largest_change_in_a_distance_under_3.5_A_from_the_start_A": 0.01, "guest's_Bader_charge_e": 0.4}, "notes_on_the_results": {"doubts": ["In r²SCAN and PBEsol and LAK and PBEsol+SOC this cell or the clean one lacks the second, refined self-consistent run, so their difference is less sure."]}}, {"guests_per_nm2": 2.71, "guests'_spacing_along_their_rows_and_between_those_A": [6.1, 6.1], "doubts": ["Some of these results are doubtful; see the notes after them."], "results": {"r²SCAN": {"specific_resistance_fOhm_m2": 0.743, "conductance_per_fOhm_m2": 0.8088, "perfect_crystal's_ballistic_conductance_per_fOhm_m2": 2.03, "percent_of_channels_reflected": 60.1, "percent_that_must_reflect_for_want_of_a_channel_at_the_same_wavevector_of_this_cell": 6.5, "program's_estimate_of_the_k_sum's_error_in_the_conductance_percent": 0.8}, "PBEsol": {"specific_resistance_fOhm_m2": 0.729, "conductance_per_fOhm_m2": 0.8201, "perfect_crystal's_ballistic_conductance_per_fOhm_m2": 2.04, "percent_of_channels_reflected": 59.8, "percent_that_must_reflect_for_want_of_a_channel_at_the_same_wavevector_of_this_cell": 6.0, "program's_estimate_of_the_k_sum's_error_in_the_conductance_percent": 0.6}, "LAK": {"specific_resistance_fOhm_m2": 0.779, "conductance_per_fOhm_m2": 0.7808, "perfect_crystal's_ballistic_conductance_per_fOhm_m2": 1.99, "percent_of_channels_reflected": 60.8, "percent_that_must_reflect_for_want_of_a_channel_at_the_same_wavevector_of_this_cell": 7.0, "program's_estimate_of_the_k_sum's_error_in_the_conductance_percent": 0.7}, "PBEsol+SOC": {"specific_resistance_fOhm_m2": 0.734, "conductance_per_fOhm_m2": 0.7974, "perfect_crystal's_ballistic_conductance_per_fOhm_m2": 1.92, "percent_of_channels_reflected": 58.5, "percent_that_must_reflect_for_want_of_a_channel_at_the_same_wavevector_of_this_cell": 6.0, "program's_estimate_of_the_k_sum's_error_in_the_conductance_percent": 0.7}}, "clean_boundary's_specific_resistance_fOhm_m2": {"r²SCAN": 0.604, "PBEsol": 0.601, "LAK": 0.623, "PBEsol+SOC": 0.612}, "added_resistance_fOhm_m2": {"r²SCAN": 0.139, "PBEsol": 0.128, "LAK": 0.155, "PBEsol+SOC": 0.122}, "added_as_percent_of_the_clean": {"r²SCAN": 23, "PBEsol": 21, "LAK": 25, "PBEsol+SOC": 20}, "agreement": "All 4 methods with a value have it raise the resistance, by 20% to 25%.", "in_r²SCAN": {"guest's_neighbours_within_1.25_times_its_shortest_bonds_A": {"Ir": [2.76, 2.76, 2.76, 2.76, 2.76, 2.76, 2.76, 2.76, 2.88, 2.88, 2.88, 2.88]}, "widening_over_the_clean_boundary_A": -0.02, "grains'_slide_from_the_start_A": 0.01, "largest_change_in_a_distance_under_3.5_A_from_the_start_A": 0.05, "guest's_Bader_charge_e": 0.39}, "notes_on_the_results": {"doubts": ["In r²SCAN and PBEsol and LAK and PBEsol+SOC this cell or the clean one lacks the second, refined self-consistent run, so their difference is less sure."]}}], "the_boundary": {"about": "In r²SCAN, for the clean boundary in the periodic bicrystal. A bond joins atoms within 3.28 Å. An atom is disturbed if its neighbours lie, as a root mean square, over a tenth of the shortest bond from their places in either grain.", "lattice_constants_A": [3.845, 3.845, 3.845], "energy_J_m2": 1.34, "excess_volume_A3_per_A2": 0.26, "repeat's_area_A2": 37.0, "the_boundary's_plane_is": "no mirror or glide plane", "disturbed_atoms_per_nm2": 27.1, "net_bonds_missing_per_nm2": 21.6, "shortest_distances_A": {"bicrystal": {"Ir–Ir": 2.5}, "bulk": {"Ir–Ir": 2.72}}}, "structure_at_2.71_guests_per_nm2": {"guest's_place_among_the_atoms_between_counted_from_0": 29, "repeat_in_the_plane_A": [[6.0794, 0.0, 0.0], [0.0, 6.0794, 0.0]], "lower_crystal": {"fills_the_heights_below_A": 2.059, "vectors_A": [[-1.2159, 2.4318, 0.0], [-2.4318, -1.2159, 0.0], [1.8238, -0.6079, 1.9225]], "atoms_A": [["Ir", 5.478, 4.256, 6.866]]}, "atoms_between_A": [["Ir", 1.83, 5.475, 3.021], ["Ir", 5.481, 4.257, 3.021], ["Ir", 3.047, 3.04, 3.013], ["Ir", 0.612, 1.824, 3.021], ["Ir", 4.263, 0.606, 3.021], ["Ir", 3.655, 4.864, 4.936], ["Ir", 1.222, 3.648, 4.936], ["Ir", 4.871, 2.432, 4.936], ["Ir", 2.439, 1.216, 4.936], ["Ir", 0.007, 0.0, 4.942], ["Ir", 3.047, 3.04, 6.852], ["Ir", 1.829, 5.461, 6.869], ["Ir", 4.265, 0.619, 6.869], ["Ir", 5.468, 4.258, 6.869], ["Ir", 0.626, 1.822, 6.869], ["Ir", 0.007, 0.0, 8.786], ["Ir", 1.214, 3.648, 8.783], ["Ir", 3.656, 4.872, 8.783], ["Ir", 2.438, 1.207, 8.783], ["Ir", 4.879, 2.43, 8.783], ["Ir", 3.047, 3.039, 10.685], ["Ir", 1.817, 5.463, 10.72], ["Ir", 0.623, 1.81, 10.721], ["Ir", 4.276, 0.615, 10.721], ["Ir", 5.471, 4.268, 10.721], ["Ir", 4.869, 2.457, 12.553], ["Ir", 2.465, 1.217, 12.552], ["Ir", 1.225, 3.62, 12.552], ["Ir", 3.628, 4.861, 12.553], ["Cu", 0.008, -0.002, 12.88], ["Ir", 3.049, 3.035, 14.597], ["Ir", 1.817, 0.597, 14.874], ["Ir", 5.486, 1.802, 14.874], ["Ir", 4.281, 5.471, 14.875], ["Ir", 0.612, 4.266, 14.874], ["Ir", 4.863, 3.641, 16.7], ["Ir", 1.234, 2.427, 16.7], ["Ir", 3.656, 1.219, 16.7], ["Ir", 2.442, 4.848, 16.7], ["Ir", 0.01, -0.006, 16.733], ["Ir", 4.256, 5.465, 18.639], ["Ir", 0.618, 4.241, 18.639], ["Ir", 5.481, 1.826, 18.639], ["Ir", 3.049, 3.033, 18.642], ["Ir", 1.842, 0.602, 18.639], ["Ir", 4.872, 3.647, 20.561], ["Ir", 2.436, 4.856, 20.561], ["Ir", 3.663, 1.21, 20.561], ["Ir", 1.226, 2.42, 20.561], ["Ir", 0.009, 6.073, 20.569], ["Ir", 0.617, 4.249, 22.488], ["Ir", 5.481, 1.817, 22.488], ["Ir", 4.265, 5.465, 22.488], ["Ir", 3.049, 3.033, 22.487], ["Ir", 1.834, 0.601, 22.488], ["Ir", 2.443, 4.856, 24.405], ["Ir", 1.226, 2.426, 24.405], ["Ir", 0.01, -0.007, 24.407], ["Ir", 4.873, 3.639, 24.405], ["Ir", 3.655, 1.209, 24.405]], "upper_crystal": {"fills_the_heights_above_A": 25.366, "vectors_A": [[-2.4318, 1.2159, 0.0], [-1.2159, -2.4318, 0.0], [1.8238, 0.6079, 1.9225]], "atoms_A": [["Ir", 4.873, 3.64, 20.56]]}}, "run_times": ["r²SCAN relaxation between two leads, in our DFT code (100 atoms): 26 s on one H200.", "r²SCAN relaxation of a bicrystal and its third vector, in our DFT code, 2 runs (140 atoms): 232 to 241 s each on 32 vCPUs (AMD EPYC, Intel Xeon).", "r²SCAN relaxation between two leads, in our DFT code, 2 runs (100 to 200 atoms): 524 to 1,855 s each on 32 vCPUs (AMD EPYC 9755).", "r²SCAN transmission in our DFT code, 2 runs (140 to 280 atoms): 175 to 518 s each on one H100.", "PBEsol transmission in our DFT code, 3 runs (140 to 280 atoms): 135 to 331 s each on one H100.", "LAK transmission in our DFT code, 3 runs (140 to 280 atoms): 201 to 624 s each on one H100.", "PBEsol+SOC transmission in our DFT code, 3 runs (140 to 280 atoms): 636 to 2,831 s each on one H100.", "r²SCAN relaxation of a bicrystal and its third vector, in our DFT code, 2 runs (70 atoms): 140 to 256 s each on 16 vCPUs (AMD EPYC 9755, Intel Xeon 6975P-C).", "r²SCAN transmission in our DFT code (140 atoms): 3,005 s on 32 vCPUs (AMD EPYC 9755)."]}